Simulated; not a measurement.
{"formula": "TiV8", "space_group": "C2/m", "property": "vacancy", "of": {"defect": "V vacancy", "site": ["V", "4i", 0.3342, 0, 0.0078], "charge": 0}, "method": {"name": "r²SCAN supercell, relaxed in a fixed cell", "program": "dft", "known_error": "In 25 pure metals the vacancy's energy was 0.3 eV from the measured one on average and up to 1.1 eV off; no alloy or metallic compound was checked, and of magnetic compounds only two oxides, whose O vacancies were 0.3 and 0.9 eV too high."}, "notes": ["It is in an antiferromagnetic supercell of 81 atoms that repeats every 11.3 Å.", "In the compound the chemical potential of V is at most its element's, and wherever it is lower, the vacancy costs less by as much.", "An element's sites are numbered in the order in which the structure lists them.", "The remaining notes are on the crystal's structure and ground state.", "r²SCAN can give a metal moments that are too large, or that the real one lacks, and can choose the wrong order."], "caution": "The crystal's structure or ground state is in some doubt; see the notes after the results.", "values": {"formation_energy_with_its_atom_put_in_its_element_eV": 2.38, "the_same_with_no_atom_moved_eV": 2.68, "element_as": "bcc V (space group Im-3m)", "change_of_net_moment_muB": 3.5}, "structure": {"cell": {"a": 9.151, "b": 4.277, "c": 7.87, "beta": 124.39}, "sites": [["Ti", "2a", 0, 0, 0], ["V", "4i", 0.0032, 0, 0.664], ["V", "4i", 0.3283, 0, 0.6609], ["V", "4i", 0.3342, 0, 0.0078], ["V", "4i", 0.339, 0, 0.341]], "relaxed_in": "r²SCAN", "starting_structure": "a calculated one from the Alexandria database"}, "ground_state": {"method": "r²SCAN", "program": "dft", "energy_above_hull_meV_per_atom": 0, "magnetic_order": "antiferromagnetic"}, "notes_on_the_results": {"notes": ["Of the sites that DFT relaxed, the cheapest is V3.", "Relaxing moves the nearest atoms: 11 V by between 0.12 Å inwards and 0.12 Å outwards; 3 Ti by between 0.24 Å inwards and 0.07 Å outwards.", "A learned potential (PET-OMat) gave DFT its first guesses, and found no other low minimum by pushing the atoms around this vacancy. Also relaxed: V4, 0.21 eV higher (its largest move is Ti's 0.35 Å); V1, 0.26 eV higher (its largest move is Ti's 0.18 Å). The calculation didn't finish for V2, a second starting structure for V4 and a second starting structure for V1, which might be lower.", "The remaining notes are on the crystal's structure and ground state.", "The crystal's relaxation moved far from the starting structure.", "The crystal's relaxation began in space group I4/mmm with 9 atoms in the primitive cell, and didn't keep that symmetry."]}, "run_times": {"this_property": ["The learned potential PET-OMat, relaxations of a supercell with a vacancy (80 atoms, 4 defect positions): 41 s on 16 vCPUs (Intel Xeon).", "r²SCAN relaxation in a fixed cell, 5 runs (3×3×3 k-mesh, spin-polarised): from 1.8 h (81 atoms, 4 steps) to 5.2 h (80 atoms, 6 steps) on 16 vCPUs (Intel Xeon), summing to 17 h.", "r²SCAN relaxation in a fixed cell, unfinished, 3 runs (80 atoms, 3×3×3 k-mesh, spin-polarised): 5.3 h each on 16 vCPUs, summing to 16 h.", "r²SCAN single point, 4 runs (spin-polarised): from 96 s (9 atoms, 243 k-points) to 94 min (80 atoms, 3×3×3 k-mesh) on 16 vCPUs, summing to 2.7 h.", "r²SCAN single point, 2 runs (80 atoms, spin-polarised): 2.3 h (5×5×5 k-mesh) and 2.4 h (3×3×3 k-mesh) on 32 vCPUs (Intel Xeon).", "r²SCAN single point, with its SCF unconverged (80 atoms, 3×3×3 k-mesh, spin-polarised): 2.5 h on 16 vCPUs (Intel Xeon).", "Together these used 757 vCPU-hours.", "Its runs, timed or not, include those on the perfect crystal, but not any shared ones behind its element's energy."]}}